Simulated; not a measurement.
{"formula": "Ba3Sc2UO9", "space_group": "P-3m1", "property": "refractive index and optical absorption", "method": {"name": "r²SCAN by independent particles, moved to HSE06's gap, without excitons, local fields, phonons or spin–orbit coupling", "program": "dft", "known_error": "In our tests on 54 crystals with direct gaps over 1.2 eV, it missed the refractive index measured below the gap by 3% on average, while Abbe numbers were about a quarter too high, and absorption near the edge was often only half the measured."}, "notes": ["The onsets share the error of HSE06's gap. In our three tests on gaps that end in an empty f level, HSE06 without spin–orbit coupling lay 0 to 1.1 eV above the measured optical gap.", "The remaining notes are on the crystal's structure and ground state.", "Where empty 5f levels set the gap, that in r²SCAN can be far narrower than a hybrid functional's, and we haven't tested it against measurement.", "With spin–orbit coupling a gap in r²SCAN is usually too narrow, so it needn't be nearer the real one than the gap without."], "caution": "Some of these results are doubtful; see the notes after them.", "values": {"refractive_index_at_long_wavelengths": 2.02, "electronic_permittivity": 4.1, "refractive_index_at_589_nm": 2.07, "birefringence_at_long_wavelengths": 0.003, "birefringence_at_589_nm": 0.004, "abbe_number": 32, "onset_of_direct_absorption_at_1_per_μm_eV": 4.43, "onset_above_band_gap_eV": 0.91, "onset_of_direct_absorption_at_10_per_μm_eV": 4.69, "direct_absorption_at_589_nm_per_μm": 0, "efficiency_of_an_ideal_solar_cell_0.5_μm_thick_by_direct_absorption_percent": 0.3}, "structure": {"cell": {"a": 5.942, "c": 7.336}, "sites": [["Ba", "1a", 0, 0, 0], ["Ba", "2d", "1/3", "2/3", 0.314], ["Sc", "2d", "1/3", "2/3", 0.8486], ["U", "1b", 0, 0, 0.5], ["O", "3e", 0.5, 0, 0], ["O", "6i", 0.1647, 0.8353, 0.6643]], "relaxed_in": "r²SCAN", "starting_structure": "a calculated one, made by putting other elements into a structure from the Materials Project or the Crystallography Open Database and relaxing it with the learned potential PET-OMat"}, "ground_state": {"method": "r²SCAN", "program": "dft", "energy_above_hull_meV_per_atom": 0, "magnetic_order": "none"}, "notes_on_the_results": {"notes": ["Every transition is moved up by 1.54 eV, which makes the least direct gap 3.52 eV, as in HSE06. That is also its band gap.", "The transition across r²SCAN's least direct gap, at L, is forbidden or nearly so: its Kane energy 2|p|²/m is under 0.01 eV. No transition at that point up to 3.0 eV higher has a mean Kane energy of 1 eV.", "Direct absorption that is under 1 per μm, but can still matter in a thick piece, begins at the least direct gap of 3.52 eV.", "Some polarisation reaches 1 per μm at 3.87 eV, but from 4.04 to 4.42 eV none does, and only at 4.43 eV do they all. By axis, it is first reached at 4.43 eV across c and 3.87 eV along c. In between, the strongest absorption falls back to 0.42 per μm, at 4.14 eV.", "Up to 11 eV, the mean ε₂, smoothed by 0.1 eV, has peaks of 2.1 at 5.3 eV, 3.2 at 6.8 eV, 5.3 at 8.6 eV and 7.2 at 9.3 eV.", "With an empty 5f shell, the real absorption can begin far under HSE06's gap. UO₃'s begins about 1 eV under it (Wei et al., Chem. Sci. 16, 6744, 2025), and uranyl salts absorb from 2.5 eV (Skrodzki et al., Sci. Rep. 8, 11629, 2018), though our HSE06 gives UO₂F₂ a gap of 5.0 eV. If p, d or f levels of uranium form a band edge, spin–orbit coupling mixes them, which can brighten a weak or forbidden transition, though not one that parity forbids, and can shrink the spread between polarisations. r²SCAN misplaces the f levels of uranium, so the transitions from or to them are unreliable.", "Spin–orbit coupling, which is left out, narrows the least direct gap by 0.13 eV, and may move the onsets by as much.", "A weaker band lies below the main absorption, and the onset at 1 per μm may be either's."]}, "run_times": {"this_property": ["HSE06 single point with band energies (15 atoms, 48 k-points, bands at 4 k-points): 48 s on 16 vCPUs (AMD EPYC).", "r²SCAN single point with independent-particle optics (15 atoms, 100 k-points, 145 bands, k·p interpolation between the k-points): 72 s on 4 vCPUs (Intel Xeon).", "r²SCAN single point with independent-particle optics (15 atoms, 100 k-points, 1 k-point for the optics, 60 empty bands): 30 s on 4 vCPUs (Intel Xeon).", "Together these used 20 vCPU-minutes."]}}